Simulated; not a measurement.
{"material": "Nb3Al", "space_group": "Pm-3n (223)", "method": "Plane-wave PAW DFT in our DFT code, on a perfect, fully ordered crystal, which may really be disordered, or stable only at another pressure or temperature. The main method, r²SCAN, relaxed it at 0 K within its space group, and searched its primitive cell for a lower electronic or magnetic state. Its Fermi surface is in r²SCAN, PBEsol, LAK (the meta-GGA of Lebeda, Aschebrock and Kümmel), HSE06 and r²SCAN with spin–orbit coupling, all from that structure and any moments, with no further search. Spin–orbit coupling is left out unless it's named. The interpolated bands were cut into sheets at a row of energies, for a thermal mean at 295 K, and Chambers's formula was summed over the electrons' semiclassical orbits on them, without magnetic breakdown. Except in any section on phonons, the scattering isn't calculated. Every state is assumed to have either the same mean free path λ or the same relaxation time, whose size then cancels from the weak-field Hall coefficient. In r²SCAN, PBEsol, LAK, HSE06 and r²SCAN with spin–orbit coupling the sheets are the program's coarser ones, since the run with the usual ones failed. The Hall tensors for assumed scattering in r²SCAN, PBEsol, LAK, HSE06 and r²SCAN with spin–orbit coupling, at 295 K, and any bands' parts of them, come instead from further runs, in which our own code summed the weak-field limit of Chambers's formula over the sheets' triangles, with no orbits. Those sheets were cut at the usual accuracy, though in HSE06 without the program's optional refinement.", "definitions": "The Hall tensor R is that of E = (R B) × J, and is negative for electrons. Its mean is a third of its trace. The Hall density is 1/|eR|, from that mean, and counts the carriers only for a single round pocket. ρλ is the resistivity times an equal path, and its mean is that of the mean conductivity. The Hall mobility is the size of the mean R over the mean resistivity, so in an anisotropic metal it mixes directions. It's left out where the anisotropy is extreme, or puts it above the mobility for every choice of axes. The ballistic conductance is per area of the named plane. x lies along a, y in the plane of a and b, and z at right angles to both.", "tests": "Our tests, as shares of a Hall tensor's largest component (or of 0.5e-10 m³/C, if that is more), for assumed scattering: in the main method, finer meshes and sheets moved about 4,000 metals' tensors at 0 K by a median 0.3%, about one in 100 by over 10%, and the worst by 56%. Our own sum over the triangles stands in for the orbits where the usual sheets failed, where ρλ differs over tenfold between directions, or where the tensors at 0 and 295 K lie very far apart. In PBEsol, VASP with BoltzTraP2 repeated 131 cells of up to 8 atoms within a median 2.5% for equal paths and 5% for equal times, though a tenth were over about 20% off, and the worst 73%. The finer settings moved the mean transverse magnetoresistance at 100 T nm by a median 0.3% of itself and up to 20%, where it's over 0.001%. HSE06's k-mesh is twice as coarse as the others', and neither it nor the phonons' meshes were tested.", "lab_check": "Our Hall coefficients missed their lab check, which was fixed beforehand for equal paths. In 15 nonmagnetic compounds at room temperature, two of them silicides and none an aluminide, the main method's differed from the measured ones by a median 59%, with one sign wrong, and 5 of 14 elements' signs were wrong too. For equal times the compounds' differed by 57%, with no sign wrong. With the phonons' own scattering they differed by 39%, with no sign wrong, in the 14 that gave a value. Most of the measurements are of films or were read off figures, and three doubtful ones were left out. Other studies of three of our worst misses, which we looked for only afterwards, differ from those used by up to tenfold and lie nearer to ours, so these figures may overstate our errors up to twofold.", "series": ["Crystals in Pm-3n with 6 Nb and 2 X in the primitive cell: Hall coefficients"], "doubts": ["Some of these results are doubtful; see the notes after them."], "with_the_phonons'_scattering": {"method": "The linearised Boltzmann equation was solved at 295 K, at each functional's own 0 K lattice and without spin–orbit coupling, with harmonic phonons and their couplings from density-functional perturbation theory. It leaves out thermal expansion, anharmonicity, defects and all other scattering. The mean free path is ρλ over the resistivity, averaged over three axes.", "no_result": {"r²SCAN": "Its harmonic phonons have imaginary modes, of up to 17i meV, beside which the scattering has no converged value."}}, "Hall_coefficient_at_295_K_for_assumed_scattering_1e-10_m3_C": {"r²SCAN": {"equal_mean_free_paths": -1.46, "equal_relaxation_times": -1.14}, "PBEsol": {"equal_mean_free_paths": -1.64, "equal_relaxation_times": -1.59}, "LAK": {"equal_mean_free_paths": -1.26, "equal_relaxation_times": -0.53}, "HSE06": {"equal_mean_free_paths": -1.32, "equal_relaxation_times": -0.542}, "r²SCAN with spin–orbit coupling": {"equal_mean_free_paths": -1.53, "equal_relaxation_times": -1.37}}, "its_mean_for_equal_paths": {"sign": "All 5 methods with a value have it negative, though they share that assumption.", "range_across_methods_1e-10_m3_C": 0.38, "as_percent_of_their_mean_size": 26.0}, "from_that_mean": {"r²SCAN": {"sign": "as of electrons", "Hall_density_1e22_per_cm3": 4.27, "Hall_density_per_atom": 0.744, "Hall_mobility_for_each_nm_of_path_cm2_V_s": 1.93}, "PBEsol": {"sign": "as of electrons", "Hall_density_1e22_per_cm3": 3.81, "Hall_density_per_atom": 0.664, "Hall_mobility_for_each_nm_of_path_cm2_V_s": 2.16}, "LAK": {"sign": "as of electrons", "Hall_density_1e22_per_cm3": 4.97, "Hall_density_per_atom": 0.865, "Hall_mobility_for_each_nm_of_path_cm2_V_s": 1.7}, "HSE06": {"sign": "as of electrons", "Hall_density_1e22_per_cm3": 4.74, "Hall_density_per_atom": 0.826, "Hall_mobility_for_each_nm_of_path_cm2_V_s": 1.75}, "r²SCAN with spin–orbit coupling": {"sign": "as of electrons", "Hall_density_1e22_per_cm3": 4.07, "Hall_density_per_atom": 0.708, "Hall_mobility_for_each_nm_of_path_cm2_V_s": 1.9}}, "by_band_in_r²SCAN_for_equal_paths": {"about": "The bands near the Fermi level, upwards in energy, but for those with next to no part. Two that a screw axis sticks together on a face of the zone count as one.", "bands": [{"percent_of_the_conductivity": 2.9, "part_of_the_mean_Hall_coefficient_1e-10_m3_C": 0.277}, {"percent_of_the_conductivity": 5.6, "part_of_the_mean_Hall_coefficient_1e-10_m3_C": 0.439}, {"percent_of_the_conductivity": 13.0, "part_of_the_mean_Hall_coefficient_1e-10_m3_C": 0.805}, {"percent_of_the_conductivity": 23.7, "part_of_the_mean_Hall_coefficient_1e-10_m3_C": 0.061}, {"percent_of_the_conductivity": 38.9, "part_of_the_mean_Hall_coefficient_1e-10_m3_C": -1.7}, {"percent_of_the_conductivity": 15.8, "part_of_the_mean_Hall_coefficient_1e-10_m3_C": -1.33}, {"percent_of_the_conductivity": 0.0, "part_of_the_mean_Hall_coefficient_1e-10_m3_C": -0.017}]}, "magnetoresistance": {"about": "The rise of the resistivity in a field, in % and to no finer than 0.001, for equal paths. It depends only on the field times the path. A mean is over fields and currents along x, y and z. These values have no lab check.", "transverse_mean": {"r²SCAN": {"100 T nm": 4.5, "1000 T nm": 84.0}, "PBEsol": {"100 T nm": 4.8, "1000 T nm": 88.0}, "LAK": {"100 T nm": 3.9, "1000 T nm": 75.0}, "HSE06": {"100 T nm": 4.1, "1000 T nm": 77.0}, "r²SCAN with spin–orbit coupling": {"100 T nm": 3.6, "1000 T nm": 78.0}}, "longitudinal_mean": {"r²SCAN": {"100 T nm": 1.8, "1000 T nm": 18.0}, "PBEsol": {"100 T nm": 1.8, "1000 T nm": 18.0}, "LAK": {"100 T nm": 1.5, "1000 T nm": 17.0}, "HSE06": {"100 T nm": 1.5, "1000 T nm": 16.0}, "r²SCAN with spin–orbit coupling": {"100 T nm": 1.2, "1000 T nm": 15.0}}}, "Fermi_surface": {"r²SCAN": {"rho_lambda_1e-16_ohm_m2": 7.55, "mean_speed_1e5_m_s": 3.01, "ballistic_conductance_1e15_S_m2": {"(001)": 0.942, "(110)": 1.0, "(111)": 1.02}}, "PBEsol": {"rho_lambda_1e-16_ohm_m2": 7.58, "mean_speed_1e5_m_s": 2.89, "ballistic_conductance_1e15_S_m2": {"(001)": 0.949, "(110)": 0.996, "(111)": 1.01}}, "LAK": {"rho_lambda_1e-16_ohm_m2": 7.38, "mean_speed_1e5_m_s": 2.98, "ballistic_conductance_1e15_S_m2": {"(001)": 0.956, "(110)": 1.02, "(111)": 1.05}}, "HSE06": {"rho_lambda_1e-16_ohm_m2": 7.52, "mean_speed_1e5_m_s": 3.43, "ballistic_conductance_1e15_S_m2": {"(001)": 0.931, "(110)": 1.0, "(111)": 1.03}}, "r²SCAN with spin–orbit coupling": {"rho_lambda_1e-16_ohm_m2": 8.06, "mean_speed_1e5_m_s": 2.91, "ballistic_conductance_1e15_S_m2": {"(001)": 0.883, "(110)": 0.937, "(111)": 0.95}}}, "at_0_K": {"Hall_coefficient_1e-10_m3_C": {"r²SCAN": {"equal_mean_free_paths": -1.97, "equal_relaxation_times": -1.22}}, "largest_change_of_a_component_with_finer_meshes_and_sheets_in_r²SCAN": {"equal_mean_free_paths": {"1e-10_m3_C": 0.013, "percent_of_the_largest_component": 0.7}, "equal_relaxation_times": {"1e-10_m3_C": 0.007, "percent_of_the_largest_component": 0.6}}}, "copper_calculated_likewise": {"Hall_coefficient_at_295_K_1e-10_m3_C": {"with_the_phonons'_scattering": {"r²SCAN": -0.399, "PBEsol": -0.389, "RPBE": -0.477}, "equal_mean_free_paths": {"r²SCAN": -0.357, "PBEsol": -0.358, "LAK": -0.35, "HSE06": -0.375}, "equal_relaxation_times": {"r²SCAN": -0.452, "PBEsol": -0.453, "LAK": -0.444, "HSE06": -0.472}}, "transverse_magnetoresistance_at_100_T_nm_percent": {"r²SCAN": 0.027, "PBEsol": 0.027, "LAK": 0.027, "HSE06": 0.028}}, "structure_in_r²SCAN": {"conventional_cell": {"lengths_A": [5.1843, 5.1843, 5.1843], "angles_deg": [90.0, 90.0, 90.0]}, "primitive_vectors_A": [[5.1843, 0.0, 0.0], [0.0, 5.1843, 0.0], [0.0, 0.0, 5.1843]], "fractional_sites": [["Al", 0.0, 0.0, 0.0], ["Al", 0.5, 0.5, 0.5], ["Nb", 0.25, 0.0, 0.5], ["Nb", 0.75, 0.0, 0.5], ["Nb", 0.0, 0.5, 0.25], ["Nb", 0.0, 0.5, 0.75], ["Nb", 0.5, 0.75, 0.0], ["Nb", 0.5, 0.25, 0.0]]}, "notes_on_the_results": {"doubts": ["In HSE06 the program warned of a possible lower state, with a gap or unpaired spins, though true metals can get that warning too. None was searched for.", "Its lattice has imaginary harmonic phonons at 295 K in r²SCAN, of up to 17i meV. Whether the real crystal keeps this structure wasn't calculated. In r²SCAN the program warned that its phonons hadn't converged with their meshes."]}, "run_times": ["r²SCAN relaxation of the crystal, with a search for lower electronic states, in our DFT code (8 atoms): 46 s on 16 vCPUs (AMD EPYC).", "r²SCAN Fermi sheets at 295 K, with their orbits in a magnetic field, in our DFT code, in which at least one calculation stopped for want of memory: 19 s on 16 vCPUs (AMD EPYC).", "r²SCAN Fermi sheets at 295 K, with their orbits in a magnetic field, in our DFT code (8 atoms): 208 s on 16 vCPUs (Intel Xeon).", "r²SCAN Fermi sheets at 0 K, with their orbits in a magnetic field, in our DFT code, 2 runs (8 atoms): 29 to 73 s each on 16 vCPUs (AMD EPYC, Intel Xeon).", "PBEsol Fermi sheets at 295 K, with their orbits in a magnetic field, in our DFT code, in which at least one calculation stopped for want of memory: 13 s on 16 vCPUs (AMD EPYC 9R45).", "PBEsol Fermi sheets at 295 K, with their orbits in a magnetic field, in our DFT code (8 atoms): 107 s on 16 vCPUs (Intel Xeon).", "LAK Fermi sheets at 295 K, with their orbits in a magnetic field, in our DFT code, in which at least one calculation stopped for want of memory: 20 s on 16 vCPUs (AMD EPYC).", "LAK Fermi sheets at 295 K, with their orbits in a magnetic field, in our DFT code (8 atoms): 117 s on 16 vCPUs (Intel Xeon).", "HSE06 Fermi sheets at 295 K, with their orbits in a magnetic field, in our DFT code, in which at least one calculation stopped for want of memory: 37 s on 16 vCPUs (Intel Xeon).", "HSE06 Fermi sheets at 295 K, with their orbits in a magnetic field, in our DFT code (8 atoms): 79 s on 16 vCPUs (Intel Xeon).", "r²SCAN with spin–orbit coupling Fermi sheets at 295 K, with their orbits in a magnetic field, in our DFT code, in which at least one calculation stopped for want of memory: 189 s on 16 vCPUs (AMD EPYC).", "r²SCAN with spin–orbit coupling Fermi sheets at 295 K, with their orbits in a magnetic field, in our DFT code (8 atoms): 127 s on 16 vCPUs (Intel Xeon).", "r²SCAN phonons and their Hall coefficient, in our DFT code (8 atoms): 746 s on 32 vCPUs (AMD EPYC).", "r²SCAN Fermi sheets at 295 K, for the sum over their triangles, in our DFT code, in which at least one calculation stopped for want of memory: 18 s on 16 vCPUs (AMD EPYC).", "r²SCAN Fermi sheets at 295 K, for the sum over their triangles, in our DFT code (8 atoms): 261 s on 32 vCPUs (Intel Xeon).", "PBEsol Fermi sheets at 295 K, for the sum over their triangles, in our DFT code, in which at least one calculation stopped for want of memory, 2 runs: 27 to 38 s each on 16 vCPUs (AMD EPYC, Intel Xeon).", "PBEsol Fermi sheets at 295 K, for the sum over their triangles, in our DFT code, 2 runs (8 atoms): 165 to 172 s each on 32 vCPUs (Intel Xeon).", "LAK Fermi sheets at 295 K, for the sum over their triangles, in our DFT code, in which at least one calculation stopped for want of memory, 2 runs: 39 to 71 s each on 16 vCPUs (AMD EPYC, Intel Xeon).", "LAK Fermi sheets at 295 K, for the sum over their triangles, in our DFT code, 2 runs (8 atoms): 49 to 255 s each on 32 vCPUs (AMD EPYC, Intel Xeon).", "HSE06 Fermi sheets at 295 K, for the sum over their triangles, in our DFT code, in which at least one calculation stopped for want of memory: 48 s on 16 vCPUs (Intel Xeon).", "HSE06 Fermi sheets at 295 K, for the sum over their triangles, in our DFT code (8 atoms): 93 s on 32 vCPUs (Intel Xeon).", "r²SCAN with spin–orbit coupling Fermi sheets at 295 K, for the sum over their triangles, in our DFT code, in which at least one calculation stopped for want of memory: 38 s on 16 vCPUs (AMD EPYC).", "r²SCAN with spin–orbit coupling Fermi sheets at 295 K, for the sum over their triangles, in our DFT code (8 atoms): 572 s on 32 vCPUs (AMD EPYC)."]}